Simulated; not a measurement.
{"formula": "Ti3Zn5", "space_group": "I4/mmm", "property": "relaxed structure and formation energy", "method": {"name": "r²SCAN", "program": "dft", "known_error": "On alloys and other crystals with few anions or none in our tests, it missed measured formation enthalpies by 0.05 eV per atom and volumes by 1.5% on average. Its competing phases and elements may have used any of our builds. Put on one zero, their energies agreed within 0.13 meV per atom in nine of ten, but about one magnetic run in fifty ended in another state."}, "notes": ["The hull is built from a list of measured and predicted phases of these elements, in the same method. Most of those were relaxed by a learned potential and then loosely by DFT, which in a few left the potential's cell as it was.", "In our tests the cohesive energies of 22 transition metals missed by 0.4 eV per atom on average, and a compound carries its elements' errors in proportion.", "The states at the Fermi level are averaged over about 0.1 eV.", "A label such as Ti1 counts that element's sites, in the structure's order.", "The formation energy is relative to ω-Ti (lower in r²SCAN than its usual form) and hcp Zn.", "Our list of phases has no other structure of this formula, so none was compared.", "r²SCAN can give a metal moments that are too large, or that the real one lacks, and can choose the wrong order."], "structure": {"cell": {"a": 4.07, "c": 14.487}, "sites": [["Ti", "2a", 0, 0, 0], ["Ti", "4e", 0, 0, 0.2491], ["Zn", "2b", 0, 0, 0.5], ["Zn", "8g", 0, 0.5, 0.1209]], "relaxed_in": "r²SCAN", "before_relaxation": {"source": "a calculated one from the Alexandria database", "space_group": "I4/mmm", "cell": {"a": 4.162, "c": 14.087}, "sites": [["Ti", "2a", 0, 0, 0], ["Ti", "4e", 0, 0, 0.2508], ["Zn", "2b", 0, 0, 0.5], ["Zn", "8g", 0, 0.5, 0.1216]]}}, "values": {"formation_energy_eV_per_atom": -0.204, "energy_above_hull_meV_per_atom": 79, "cohesive_energy_eV_per_atom": 2.88, "band_gap_eV": 0.0, "states_at_fermi_level_per_eV_per_atom": 0.4, "unenhanced_sommerfeld_coefficient_mJ_per_K2_per_mol_of_atoms": 0.94, "density_g_per_cm3": 6.51, "volume_Å3_per_atom": 15.0, "magnetic_order": "ferrimagnetic", "kind_of_order_is_decided_in_this_method": true, "net_moment_μB_per_formula_unit": 0.93, "dimensions_of_bonding": 3, "is_polar": false, "nearest_neighbours_Å": {"Ti–Zn": 2.68, "Zn–Zn": 2.68}, "neighbours": {"Ti1": "12 Zn (8 at 2.68 and 4 at 2.88 Å) [cuboctahedron]", "Ti2": "8 Zn (4 at 2.75 and 4 at 2.77 Å) and 4 Ti at 2.88 Å [cuboctahedron]", "Zn1": "8 Zn at 2.68 Å and 4 Ti at 2.88 Å [cuboctahedron]", "Zn2": "6 Ti (2 at 2.68, 2 at 2.75 and 2 at 2.77 Å) and 6 Zn (2 at 2.68 and 4 at 2.88 Å) [cuboctahedron]"}, "lowest_mixture_of_other_formulas": [{"formula": "TiZn2", "space_group": "P6_3/mmc", "share_of_atoms": 0.75, "formation_energy_eV_per_atom": -0.29, "structure_is_from": "the Materials Project"}, {"formula": "TiZn", "space_group": "P4/mmm", "share_of_atoms": 0.25, "formation_energy_eV_per_atom": -0.263, "structure_is_by_analogy": true}], "energy_above_that_mixture_meV_per_atom": 79}, "notes_on_the_results": {"notes": ["DFT reaches this structure both by itself and after a learned potential has taken the relaxation's first steps. No distortion of lower symmetry was looked for, except any that an order of spins or orbitals brings, so the crystal may be unstable against one.", "The relaxed crystal is itself among the listed phases, one from Alexandria."]}, "run_times": {"relaxation_and_ground_state": ["The learned potential PET-MAD, first guess at the structure, which DFT may not use (8 atoms): 20 s on 4 vCPUs (Intel Xeon).", "r²SCAN single point, 8 runs: from 7 s (8 atoms, 288 k-points, light settings) to 28 s (8 atoms, 800 k-points, spin-polarised) on 4 vCPUs, summing to 1.9 min.", "r²SCAN single point, 4 runs (16 atoms, 144 k-points, spin-polarised, light settings): 9 to 13 s each on 16 vCPUs (AMD EPYC), summing to 43 s.", "r²SCAN relaxation (8 atoms, 400 k-points, spin-polarised, 6 steps): 13 s on 16 vCPUs (AMD EPYC).", "r²SCAN relaxation (8 atoms, 147 k-points, spin-polarised, 5 steps): 13 s on 4 vCPUs (AMD EPYC).", "r²SCAN single point (8 atoms, 72 k-points, spin-polarised): 46 s on 4 vCPUs (AMD EPYC).", "r²SCAN single point with band energies (8 atoms, 800 k-points, bands at 172 k-points, spin-polarised): 13 s on 16 vCPUs (AMD EPYC).", "Together these used 31 vCPU-minutes."]}}